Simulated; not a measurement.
{"formula": "SrCa2Cu6", "space_group": "P6/mmm", "property": "optical response and colour of a metal", "method": {"name": "r²SCAN", "program": "dft", "known_error": "In our tests on 21 metals, its reflectance near 633 nm missed the measured one by 4 percentage points in the median, but by 19 to 28 in copper, TiN and AuAl₂, and in an earlier test by 38 in VN."}, "notes": ["The spectrum is that of independent particles, without local fields or spin–orbit coupling. The free electrons' damping isn't calculated, but taken as 0.1 eV. The transitions between bands are smeared by 0.1 eV, and their lifetimes, which would smooth peaks and dips, are left out.", "A reflectance is a flat surface's at normal incidence, and the colour is that of its mirror reflection in daylight. They and ε are means over polarisations. The film is free-standing and has that mean ε, and the sunlight is AM1.5G. The sphere is far smaller than the wavelength, and a value for a range is a mean over photon energy.", "r²SCAN puts the filled d bands of Cu too high, so any transitions from them begin too low, in a true metal by some tenths of an eV.", "The lowest plasmon is taken as the first energy at which ε₁ rises through zero with an ε₂ under 2, or under 5 if that zero is sharp. The strongest peak of energy loss can lie far higher."], "structure": {"cell": {"a": 7.263, "c": 3.981}, "sites": [["Sr", "1a", 0, 0, 0], ["Ca", "2c", "1/3", "2/3", 0], ["Cu", "6k", 0.3362, 0, 0.5]], "relaxed_in": "r²SCAN", "starting_structure": "a calculated one from the Alexandria database"}, "values": {"unscreened_plasma_energy_of_free_electrons_eV": 5.55, "least_unscreened_plasma_energy_over_polarisations_eV": 4.67, "polarisation_of_plasmon_and_onset": "across c", "lowest_plasmon_eV": 7.32, "interband_onset_eV": null, "reflectance_percent": {"450 nm": 51, "550 nm": 55, "633 nm": 57, "650 nm": 57}, "permittivity_at_633_nm": {"ε1": -5.6, "ε2": 9.3}, "interband_ε2": {"0.5 eV": 51, "0.75 eV": 13, "1 eV": 7.0, "1.25 eV": 18, "1.5 eV": 15, "2 eV": 8.9, "3 eV": 8.3, "5 eV": 3.3}, "plasmonic_quality_−ε1/ε2_at_633_nm": 0.6, "colour_CIELAB": {"L*": 79, "a*": 0, "b*": 3, "C*": 3}, "sunlight_absorbed_by_an_opaque_piece_percent": 36, "daylight_through_a_10_nm_film_percent": 39, "width_of_hyperbolic_range_eV": 0.0, "absorption_of_a_small_sphere_in_water_um2_per_um3": {"400 to 700 nm": 24, "700 to 1350 nm": 9.0}, "mean_interband_ε2_from_800_to_2500_nm": 17}, "ground_state": {"method": "r²SCAN", "program": "dft", "energy_above_hull_meV_per_atom": 56, "magnetic_order": "none"}, "notes_on_the_results": {"notes": ["The free electrons' plasma energy is 5.55 eV (6.0 across c and 4.7 along c). The plasmon is given for light polarised across c, where the crystal conducts best. With the transitions between bands, the lowest plasmon lies at 7.32 eV, where that polarisation's ε₁ rises through zero and ε₂, with the free electrons' part, is 1.2. By axis, the lowest plasmons are: 7.32 eV across c and 1.60 eV along c.", "Up to 8 eV, the mean ε₂ of the transitions between bands has a local peak of 20 at 1.3 eV. For light polarised across c, the ε₂ of the transitions between bands is already over 1 at 0.3 eV, the lowest energy that is looked at, so no onset is given. A clear window, in which it stays under 1 just above the plasmon, is looked for only where the plasmon lies under 5 eV.", "At 633 nm, by axis, ε is −11 + 10i across c and 4.5 + 7.7i along c. Depending on the polarisation, it reflects 69% across c and 31% along c, a contrast of 38 points.", "Between 0.5 and 5 eV, a small sphere of it in water absorbs with its most prominent peak at 1.47 eV, where its cross-section for each volume is 18 μm² per μm³ and ε is −3.2 + 3.5i for the polarisation that absorbs most. By 5 eV that cross-section has risen further, to 165. The sphere's plasmon needs ε₁ near −3.5 and a small ε₂.", "From 1.61 eV to 2.99 eV, ε₁ is negative for one polarisation and positive for another, and that is the widest of several such stretches. But to count as hyperbolic it has to be larger in size than ε₂ in both, and no such range is 0.05 eV wide. Within that stretch it comes nearest at 1.79 eV, where ε is −14 + 12i across c and 3.8 + 5.7i along c."]}, "run_times": {"this_property": ["r²SCAN single point with independent-particle optics (9 atoms, 396 k-points, 142 bands, k·p interpolation between the k-points): 1.7 min on 4 vCPUs (AMD EPYC)."]}}